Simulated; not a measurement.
{"material": "amorphous SiO₂/largely crystalline HfO₂ with an oxide layer of 50% Gd and 50% Nb", "family": "dipole layers between amorphous silica and largely crystalline hafnia", "design": {"dopant": "Nb", "codopant": "Gd", "share": 50}, "added_cations_1e14_per_cm2": {"Gd": 3.63, "Nb": 3.63}, "method": "Learned potentials made this structure. NEP89 quenched the two films, and PET-MAD relaxed them, and then, with every mass set to 25 u, melted the middle of the stack at 5000 K, held it at 3200 K for 4.5 ps, cooled it to 1400 K in 9 ps and then to 100 K, and relaxed it. r²SCAN in VASP at 420 eV (PAW, Γ point, dipole correction) then relaxed it for up to 12 steps, towards 0.12 eV/Å. Atoms tagged 0 stayed where the potentials put them, and those tagged 2 moved as one body. A threshold shift is the vacuum step of a blank, which is the same stack with a layer of HfO₂, less this stack's. The learned potential is poor for open 4f shells, so it melted Y in place of Gd, and only the DFT relaxation tells the two apart. There Gd is trivalent, with its 4f electrons held in the core, so their levels are left out of the gap. Our DFT code has no PAW file of Eu, Gd or Yb with 4f in the core, so VASP calculated these cells. The undoped ones are our DFT code's.", "check_against_measurements": "This method missed its check: for six elements, differences between mean shifts were 0.32 V off, where 0.25 was allowed and predicting no change gives 0.44. That supports a large change's direction, and not its size. The other quantities are unchecked. Measured with Gd alone, in other stacks: about −0.35 V from a cap of unknown dose, though +0.11 V without the gate's silicon overlayer (Caraveo-Frescas et al., Applied Physics Letters, 2012). No measured shift was compared for Nb.", "limits": "There is no silicon channel, gate metal or fixed charge, and the layer was put at the interface by hand. The potentials have no explicit long-range electrostatics. PET-MAD's energies favour large dipoles more than r²SCAN's do, so it probably exaggerates differences between layers. The slab's free faces can set its gap. The melt's height is fixed by an assumed volume for each oxide, which the added thickness mostly repeats.", "note": "This is one small glass. Its step scatters from glass to glass by 0.6 to 1.2 V, depending on the layer, so only the mean of many is a prediction. A state's shares are of its weight inside VASP's PAW spheres, and another division would give other shares.", "zero_of_the_shifts": "The blank only adds HfO₂ to HfO₂, which should shift nothing, yet its vacuum step lies 0.26 ± 0.05 V from that of the stack with no layer, for an unknown cause. So the zero of these shifts is unsure by about that much, and those from the blank were mostly more negative than the measured ones. This layer's mean shift is negative from the blank and positive from the stack with no layer, so the calculation doesn't show which way it moves a threshold.", "threshold_shift_of_all_cells_V": {"mean": -0.213, "standard_error": 0.074, "cells": 127, "mean_from_the_stack_with_no_layer": 0.05}, "r2SCAN": {"vacuum_step_hafnia_less_silica_eV": -0.761, "slab_gap_eV": 2.676, "highest_filled_state_shares": {"O": 0.95, "Si": 0.0, "Hf": 0.05, "Gd": 0.0, "Nb": 0.0}, "lowest_empty_state_shares": {"O": 0.15, "Si": 0.0, "Hf": 0.14, "Gd": 0.0, "Nb": 0.71}, "threshold_shift_V": 0.013, "largest_force_left_eV_per_angstrom": 0.125, "dopants": {"Gd": {"effective_coordination_number": 4.94, "oxygen_bond_angstrom": 2.289, "share_of_its_oxygens_on_Si": 0.28, "share_of_its_oxygens_on_Hf": 0.61}, "Nb": {"effective_coordination_number": 4.74, "oxygen_bond_angstrom": 1.939, "share_of_its_oxygens_on_Si": 0.12, "share_of_its_oxygens_on_Hf": 0.71}}, "Si_O_Si_bridges": 44, "oxygens_on_one_Si": 8, "O_O_bonds": 0}, "structure_from_the_learned_potentials": {"cell_angstrom": [10.5, 10.5, 29.0], "elements": "O Si Si O Si Si O O O O O O O O Si Si O Si O O Si O Si O O O O O O O O O Si Si Si Si O Si O O O O O O O O O Si Si Si O O Si O Si Si Si O O Si O Si O O O O O O O O Si O O O O Hf O Hf Hf O O Hf O O Hf O O O O O O O O O Hf O O O O Hf Hf O Hf Hf Hf O O Hf O Hf O O Hf Hf Hf O Hf O Hf Hf O Hf O O O O O O O O O O O O Hf O O Hf O O Hf Hf O O O O Gd O O O Nb O O O Gd O O O Nb Nb Nb Gd O Gd O O O O", "tags": "001111010100100111101010100001111000001110011111100001000101111000001001212112212111211222221112121212211222212222211212111111122121111222211212111111111111111111111111", "positions_angstrom": [[3.792, 8.636, 7.46], [7.759, 6.128, 5.727], [9.713, 1.171, 9.235], [5.203, 8.297, 12.377], [10.432, 8.786, 8.727], [2.48, 8.661, 10.394], [2.529, 9.743, 5.531], [3.9, 4.835, 9.546], [0.84, 8.974, 7.334], [9.637, 7.355, 8.819], [9.82, 1.981, 7.862], [0.315, 0.647, 5.842], [0.902, 8.7, 10.04], [5.934, 2.507, 5.436], [5.158, 8.145, 8.201], [4.048, 9.337, 12.789], [7.864, 4.124, 11.711], [3.21, 0.889, 8.918], [4.482, 0.295, 12.211], [5.305, 6.587, 7.819], [1.576, 1.74, 11.157], [7.894, 6.068, 7.338], [3.783, 5.828, 10.828], [7.062, 10.428, 5.39], [6.562, 3.154, 9.413], [6.581, 5.103, 5.278], [7.075, 1.338, 7.588], [5.059, 8.904, 5.153], [7.426, 7.683, 5.318], [5.459, 8.388, 9.762], [2.648, 8.875, 12.024], [6.176, 0.667, 10.126], [7.949, 3.551, 10.155], [0.003, 4.905, 5.865], [1.467, 10.311, 6.615], [2.9, 5.617, 5.66], [6.392, 8.9, 7.458], [5.436, 4.038, 5.744], [3.04, 5.315, 12.11], [7.56, 7.55, 11.255], [8.757, 2.13, 10.165], [0.161, 3.307, 5.712], [8.515, 2.015, 5.539], [1.442, 0.68, 12.393], [0.581, 1.137, 10.03], [0.522, 6.878, 12.903], [2.91, 1.891, 10.192], [7.331, 3.175, 12.996], [6.09, 1.667, 8.836], [7.073, 1.446, 5.97], [10.377, 5.223, 7.464], [4.625, 1.343, 8.168], [3.629, 8.592, 5.824], [8.756, 4.885, 9.564], [6.535, 8.962, 5.819], [9.963, 1.967, 6.242], [4.356, 5.309, 8.083], [0.982, 3.038, 11.947], [9.2, 5.596, 5.144], [5.973, 0.727, 11.737], [3.186, 9.907, 9.632], [5.986, 7.615, 11.111], [9.429, 10.077, 8.912], [1.372, 5.433, 5.192], [4.016, 4.548, 5.073], [2.956, 5.472, 7.285], [5.168, 4.098, 7.359], [2.117, 0.875, 7.689], [8.613, 2.534, 13.712], [3.246, 7.139, 5.252], [9.157, 5.873, 8.317], [6.326, 2.214, 12.183], [4.322, 7.543, 23.927], [4.948, 2.292, 16.554], [0.824, 10.357, 23.882], [10.441, 0.18, 16.574], [4.262, 9.221, 20.152], [0.824, 3.737, 22.393], [4.324, 8.989, 22.405], [0.592, 3.932, 20.256], [6.076, 5.152, 21.911], [9.719, 5.385, 19.758], [1.715, 6.194, 15.848], [0.452, 8.796, 15.678], [4.323, 3.736, 22.395], [0.749, 9.482, 18.042], [8.762, 8.103, 13.83], [6.076, 10.402, 21.921], [0.823, 5.103, 23.868], [7.821, 10.356, 23.882], [7.826, 5.104, 23.868], [2.574, 5.151, 21.912], [0.022, 2.136, 17.202], [5.878, 1.285, 18.763], [2.553, 9.932, 19.188], [7.821, 2.299, 23.923], [8.461, 5.464, 14.0], [7.821, 7.544, 23.926], [2.73, 3.904, 17.847], [6.072, 6.399, 23.498], [4.798, 9.109, 16.058], [4.321, 2.297, 23.926], [0.824, 8.99, 22.408], [0.091, 1.928, 13.525], [4.359, 2.53, 18.515], [2.574, 2.622, 22.11], [9.574, 7.876, 22.116], [7.823, 8.99, 22.406], [9.572, 10.403, 21.926], [3.297, 5.835, 17.058], [6.072, 7.876, 22.115], [2.573, 10.403, 21.923], [9.572, 6.397, 23.498], [9.572, 1.155, 23.507], [2.573, 6.398, 23.498], [9.807, 7.316, 19.016], [5.977, 5.045, 19.743], [0.823, 2.299, 23.922], [9.654, 9.316, 19.567], [6.073, 1.151, 23.504], [4.069, 4.702, 15.41], [0.616, 7.417, 17.127], [0.883, 0.813, 14.967], [2.529, 1.474, 19.007], [0.964, 9.264, 20.367], [7.55, 2.764, 16.596], [6.696, 8.237, 15.136], [9.572, 2.624, 22.112], [4.327, 10.355, 23.879], [6.34, 3.79, 14.108], [4.324, 5.102, 23.868], [4.575, 3.689, 20.217], [7.896, 4.572, 19.908], [5.791, 6.984, 19.374], [7.062, 0.913, 17.124], [9.574, 5.151, 21.91], [6.071, 2.623, 22.111], [7.822, 3.738, 22.393], [2.574, 7.877, 22.115], [10.281, 4.65, 17.981], [1.128, 3.079, 18.532], [2.573, 1.154, 23.505], [9.358, 6.601, 16.375], [0.823, 7.543, 23.927], [6.203, 0.12, 15.421], [7.738, 8.92, 20.258], [1.716, 5.255, 13.757], [3.508, 9.777, 17.464], [8.61, 0.088, 15.789], [5.265, 4.475, 17.919], [7.912, 6.749, 15.241], [8.861, 0.112, 18.274], [6.261, 9.298, 17.772], [3.678, 9.256, 14.35], [0.74, 9.14, 13.539], [3.076, 7.185, 10.131], [2.182, 6.974, 18.279], [6.962, 5.416, 16.18], [7.855, 9.796, 14.162], [5.668, 3.905, 15.87], [5.997, 8.81, 19.495], [9.31, 3.948, 16.049], [5.366, 6.123, 11.092], [9.06, 6.366, 12.123], [6.966, 10.254, 12.568], [0.416, 3.653, 14.586], [4.539, 7.249, 16.578], [9.477, 10.494, 13.348]]}, "structure_after_r2SCAN": {"cell_angstrom": [10.5, 10.5, 29.0], "elements": "O Si Si O Si Si O O O O O O O O Si Si O Si O O Si O Si O O O O O O O O O Si Si Si Si O Si O O O O O O O O O Si Si Si O O Si O Si Si Si O O Si O Si O O O O O O O O Si O O O O Hf O Hf Hf O O Hf O O Hf O O O O O O O O O Hf O O O O Hf Hf O Hf Hf Hf O O Hf O Hf O O Hf Hf Hf O Hf O Hf Hf O Hf O O O O O O O O O O O O Hf O O Hf O O Hf Hf O O O O Gd O O O Nb O O O Gd O O O Nb Nb Nb Gd O Gd O O O O", "tags": "001111010100100111101010100001111000001110011111100001000101111000001001212112212111211222221112121212211222212222211212111111122121111222211212111111111111111111111111", "positions_angstrom": [[3.792, 8.636, 7.46], [7.759, 6.128, 5.727], [9.708, 1.159, 9.234], [5.247, 8.395, 12.354], [10.45, 8.784, 8.736], [2.515, 8.702, 10.417], [2.529, 9.743, 5.531], [3.944, 4.873, 9.563], [0.84, 8.974, 7.334], [9.658, 7.347, 8.839], [9.82, 1.981, 7.862], [0.315, 0.647, 5.842], [0.933, 8.702, 10.044], [5.934, 2.507, 5.436], [5.158, 8.145, 8.201], [4.116, 9.457, 12.778], [7.926, 4.194, 11.673], [3.212, 0.91, 8.904], [4.527, 0.415, 12.192], [5.305, 6.587, 7.819], [1.562, 1.839, 11.067], [7.894, 6.068, 7.338], [3.851, 5.864, 10.844], [7.062, 10.428, 5.39], [6.579, 3.199, 9.392], [6.581, 5.103, 5.278], [7.075, 1.338, 7.588], [5.059, 8.904, 5.153], [7.426, 7.683, 5.318], [5.495, 8.406, 9.752], [2.706, 8.991, 12.033], [6.194, 0.754, 10.134], [7.971, 3.566, 10.145], [0.003, 4.905, 5.865], [1.467, 10.311, 6.615], [2.9, 5.617, 5.66], [6.392, 8.9, 7.458], [5.436, 4.038, 5.744], [3.12, 5.304, 12.111], [7.622, 7.623, 11.286], [8.752, 2.129, 10.151], [0.161, 3.307, 5.712], [8.515, 2.015, 5.539], [1.562, 0.888, 12.383], [0.586, 1.085, 10.01], [0.673, 7.072, 12.905], [2.895, 1.97, 10.113], [7.388, 3.334, 12.994], [6.088, 1.71, 8.822], [7.073, 1.446, 5.97], [10.377, 5.223, 7.464], [4.625, 1.343, 8.168], [3.629, 8.592, 5.824], [8.778, 4.88, 9.538], [6.535, 8.962, 5.819], [9.963, 1.967, 6.242], [4.356, 5.309, 8.083], [0.841, 3.142, 11.721], [9.2, 5.596, 5.144], [6.016, 0.85, 11.738], [3.209, 9.938, 9.63], [6.046, 7.678, 11.119], [9.425, 10.061, 8.909], [1.372, 5.433, 5.192], [4.016, 4.548, 5.073], [2.956, 5.472, 7.285], [5.168, 4.098, 7.359], [2.117, 0.875, 7.689], [8.683, 2.765, 13.751], [3.246, 7.139, 5.252], [9.157, 5.873, 8.317], [6.383, 2.319, 12.236], [4.569, 7.959, 23.851], [4.908, 2.687, 16.479], [1.071, 10.774, 23.806], [10.629, 0.531, 16.534], [4.464, 9.58, 20.104], [1.071, 4.154, 22.316], [4.571, 9.405, 22.329], [0.817, 4.305, 20.192], [6.323, 5.569, 21.835], [9.94, 5.729, 19.698], [1.904, 6.573, 15.905], [0.582, 9.129, 15.684], [4.57, 4.153, 22.318], [0.961, 9.874, 18.015], [8.97, 8.416, 13.808], [6.323, 10.818, 21.845], [1.07, 5.519, 23.791], [8.068, 10.773, 23.806], [8.073, 5.52, 23.791], [2.821, 5.567, 21.835], [0.203, 2.477, 17.166], [6.055, 1.685, 18.666], [2.759, 10.3, 19.132], [8.068, 2.715, 23.847], [8.619, 5.72, 13.923], [8.068, 7.96, 23.85], [2.9, 4.308, 17.84], [6.32, 6.815, 23.421], [4.972, 9.423, 16.04], [4.568, 2.713, 23.849], [1.071, 9.407, 22.332], [0.167, 2.179, 13.441], [4.525, 2.9, 18.463], [2.821, 3.039, 22.034], [9.821, 8.292, 22.04], [8.07, 9.406, 22.33], [9.819, 10.819, 21.85], [3.48, 6.225, 17.111], [6.32, 8.292, 22.038], [2.82, 10.82, 21.847], [9.82, 6.814, 23.421], [9.819, 1.572, 23.43], [2.82, 6.815, 23.421], [10.027, 7.672, 18.968], [6.224, 5.357, 19.683], [1.07, 2.715, 23.846], [9.898, 9.666, 19.52], [6.32, 1.568, 23.428], [4.177, 5.169, 15.367], [0.793, 7.774, 17.121], [0.987, 1.123, 14.897], [2.718, 1.846, 18.951], [1.199, 9.624, 20.312], [7.635, 3.047, 16.558], [6.854, 8.549, 15.109], [9.819, 3.04, 22.036], [4.574, 10.771, 23.803], [6.41, 4.073, 14.029], [4.571, 5.519, 23.792], [4.8, 4.056, 20.171], [8.138, 4.887, 19.879], [6.066, 7.29, 19.35], [7.296, 1.189, 17.124], [9.821, 5.567, 21.834], [6.318, 3.04, 22.035], [8.069, 4.154, 22.317], [2.821, 8.293, 22.039], [10.473, 4.996, 17.931], [1.317, 3.437, 18.477], [2.82, 1.57, 23.429], [9.573, 6.912, 16.319], [1.07, 7.96, 23.85], [6.366, 0.448, 15.426], [7.999, 9.318, 20.209], [1.94, 5.532, 13.876], [3.71, 10.15, 17.419], [8.808, 0.447, 15.736], [5.445, 4.826, 17.877], [8.109, 7.052, 15.174], [9.053, 0.433, 18.208], [6.458, 9.65, 17.739], [3.829, 9.422, 14.355], [0.783, 9.358, 13.501], [3.126, 7.228, 10.178], [2.382, 7.398, 18.284], [7.165, 5.696, 16.13], [7.974, 10.103, 14.153], [5.754, 4.251, 15.82], [6.222, 9.139, 19.485], [9.43, 4.232, 15.988], [5.427, 6.182, 11.117], [9.27, 6.467, 12.0], [7.018, 10.364, 12.535], [0.546, 3.912, 14.476], [4.768, 7.604, 16.668], [9.568, 10.812, 13.226]]}, "run_times": ["melt and quench of 2 cells with the learned potential PET-MAD, 64 runs (168 atoms): 2,176 to 6,065 s each on 4 vCPUs (AMD EPYC, Intel Xeon).", "r²SCAN relaxation in VASP, 128 runs (168 atoms): 936 to 8,833 s each on 16 vCPUs (AMD EPYC, Intel Xeon).", "HSE06 single point in VASP, 4 runs (168 atoms): 1,689 to 2,091 s each on 16 vCPUs (AMD EPYC)."]}